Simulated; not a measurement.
{"formula": "V3Ni12Al", "space_group": "P-6m2", "property": "plasma frequency and Fermi velocity", "method": {"name": "r²SCAN", "program": "The DFT code and BoltzTraP2 26.3.1", "known_error": "In our tests on 28 metals, its plasma frequencies missed the measured ones by 13% in the median and were mostly too high, most of all in the magnets Fe and FeSn, at 1.7 and 2.6 times the measured."}, "notes": ["BoltzTraP2 interpolated the bands from 280 irreducible k-points. The sums over the Fermi surface are at 300 K, without spin–orbit coupling. The plasma frequency is Drude's, unscreened. All electrons are taken to have one mean free path λ, which isn't calculated. Correlations that make electrons heavier are left out.", "These are the figures of the magnetic order that is given, and can change much with that order.", "The remaining notes are on the crystal's structure and ground state.", "r²SCAN can give a metal moments that are too large, or that the real one lacks, and can choose the wrong order."], "values": {"plasma_frequency_eV": 1.99, "rms_fermi_velocity_1e5_m_per_s": 1.76, "resistivity_times_mean_free_path_1e-16_ohm_m2": 25.4, "lowest_plasma_frequency_eV": 1.66, "highest_plasma_frequency_eV": 2.13, "resistivity_times_mean_free_path_along_best_axis_1e-16_ohm_m2": 22.7, "resistivity_times_mean_free_path_along_worst_axis_1e-16_ohm_m2": 33.4, "spin_polarisation_of_current_percent": 41}, "structure": {"cell": {"a": 4.97, "c": 8.142}, "sites": [["V", "1a", 0, 0, 0], ["V", "2h", "1/3", "2/3", 0.2509], ["Ni", "3j", 0.5017, 0.4983, 0], ["Ni", "3k", 0.165, 0.835, 0.5], ["Ni", "6n", 0.8351, 0.1649, 0.2473], ["Al", "1f", "2/3", "1/3", 0.5]], "relaxed_in": "r²SCAN", "starting_structure": "a calculated one, made by putting other elements into a structure from the Materials Project or the Crystallography Open Database and relaxing it with the learned potential PET-OMat"}, "ground_state": {"method": "r²SCAN", "program": "dft", "energy_above_hull_meV_per_atom": 13, "magnetic_order": "ferromagnetic"}, "notes_on_the_results": {"notes": ["The plasma frequency is 2.13 eV in the ab plane and 1.66 along c, with a root mean square of 1.99.", "The resistivity times λ is 22.7 × 10⁻¹⁶ Ω m² in the ab plane and 33.4 along c, with a harmonic mean of 25.4.", "The mean plasma frequency is 1.67 eV for the majority spin and 1.08 eV for the minority spin, which add in squares. In these sums the two spins have 0.33 and 0.20 states per eV and atom, with root-mean-square velocities of 1.88 and 1.55 × 10⁵ m/s. With one relaxation time, the current's spin polarisation is 41%, in favour of the majority spin."]}, "run_times": {"this_property": ["r²SCAN single point with band energies, 7 runs (16 atoms, 600 k-points, spin-polarised): from 36 s (bands at 56 k-points) to 71 s (bands at 160 k-points) on 16 vCPUs (AMD EPYC), summing to 6.5 min.", "BoltzTraP2, band interpolation and Boltzmann transport, 3 runs (16 atoms): from 7 s (23 bands, 56 irreducible k-points) to 9 s (24 bands, 105 irreducible k-points) on 4 vCPUs (Intel Xeon), summing to 24 s.", "Together these used 1.8 vCPU-hours."]}}